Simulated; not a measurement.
{"formula": "BaTl2", "space_group": "P6_3/mmc", "property": "surface energy and work function", "of": {"face": "(0 0 0 1)", "termination": "half a plane of Ba, with Tl at 1.75 Å beneath it as cut"}, "method": {"name": "r²SCAN on a slab", "program": "dft", "known_error": "In our r²SCAN tests, work functions were 0.2 eV too low on average and up to 0.7 (37 faces of 16 crystals), and five elements' mean surface energies within 21% of measurement; compounds' are untested."}, "notes": ["The surface stress is rough: in our test on one face of a metal, it went from 0.8 to 1.9 N/m with the mesh and the thickness.", "The cut leaves half of one plane on each side, and a face that ends in a whole plane can have very different values.", "The cut breaks 24.8 Ba–Tl (3.52 to 3.97 Å), 4.1 Ba–Ba (4.29 Å) and 4.1 Tl–Tl (3.50 Å) bonds per nm², for the two new faces together.", "The slab is bare and stoichiometric. A learned potential (PET-OMat) chose its cut and starting positions, from which r²SCAN relaxed it. A reconstruction may have been missed, and no other thickness was tried.", "The values leave out spin–orbit coupling."], "structure": {"cell": {"a": 5.288, "c": 8.579}, "sites": [["Ba", "2b", 0, 0, 0.25], ["Tl", "4f", "1/3", "2/3", 0.0463]], "relaxed_in": "r²SCAN", "starting_structure": "a calculated one from the Materials Project", "slab": {"atoms": 24, "thickness_A": 17.2, "surface_cell": {"a": 5.29, "b": 9.16, "gamma": 90.0}}}, "values": {"surface_energy_J_per_m2": 0.62, "work_function_eV": 2.05, "tensile_surface_stress_averaged_over_directions_N_per_m": 0.1, "outer_atoms_move_out_from_slab_middle_A": {"Ba": -0.28}}, "ground_state": {"method": "r²SCAN", "program": "dft", "energy_above_hull_meV_per_atom": 0, "magnetic_order": "none"}, "notes_on_the_results": {"notes": ["Another cut of this face gives 0.58 J/m², as the mean of its two sides.", "The remaining notes are on the crystal's structure and ground state.", "Spin–orbit coupling takes the ground state's density of states at the Fermi level from 0.12 to 0.09 per eV per atom."]}, "run_times": {"this_property": ["The learned potential PET-OMat, first guess at the structure, which DFT may not use (6 atoms): 7 s on 4 vCPUs (Intel Xeon).", "The learned potential PET-OMat, screening and relaxations of candidate slabs, 3 runs (at most 112 atoms): from 17 s (1 face) to 4.2 min (12 faces) on 16 vCPUs (AMD EPYC), summing to 5.1 min.", "r²SCAN relaxation in a fixed cell, 5 runs (cell with vacuum): from 8 s (12 atoms, 49 k-points, 4 steps) to 78 s (30 atoms, 21 k-points, 7 steps) on 16 vCPUs, summing to 3.4 min.", "r²SCAN single point, 5 runs: from 15 s (18 atoms, 77 k-points, cell with vacuum) to 44 s (24 atoms, 66 k-points, cell with vacuum) on 16 vCPUs, summing to 2.5 min.", "r²SCAN single point, 4 runs: from 22 s (6 atoms, 968 k-points) to 2.0 min (6 atoms, 1,155 k-points) on 4 vCPUs (Intel Xeon), summing to 4.3 min.", "Together these used 3.2 vCPU-hours.", "These runs were for 5 cuts of its faces together."]}}